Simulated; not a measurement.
{"formula": "MgSiO3", "space_group": "Pnma", "property": "refractive index and optical absorption", "method": {"name": "r²SCAN by independent particles, moved to HSE06's gap, without excitons, local fields, phonons or spin–orbit coupling", "program": "dft", "known_error": "In our tests on 54 crystals with direct gaps over 1.2 eV, it missed the refractive index measured below the gap by 3% on average, while Abbe numbers were about a quarter too high, and absorption near the edge was often only half the measured."}, "notes": ["The onsets share the error of HSE06's gap. In our tests on 19 crystals other than halides to which it gave over 6 eV, HSE06 missed the measured gap, mostly an edge of absorption, by 0.65 eV on average, and was usually too narrow.", "The remaining notes are on the crystal's structure and ground state.", "The measured crystal that matches it was made under high pressure, and may be only metastable at normal pressure.", "A real form can lie above another if it is made at high pressure or temperature. DFT can also misrank two forms, as r²SCAN puts rutile above anatase, and hcp Co above bcc.", "The gap in r²SCAN is typically 20 to 30% too narrow, by our tests."], "values": {"refractive_index_at_long_wavelengths": 1.74, "electronic_permittivity": 3.03, "refractive_index_at_589_nm": 1.75, "birefringence_at_long_wavelengths": 0.004, "birefringence_at_589_nm": 0.004, "abbe_number": 96, "onset_of_direct_absorption_at_1_per_μm_eV": 8.12, "onset_above_band_gap_eV": 0.18, "onset_of_direct_absorption_at_10_per_μm_eV": 8.73, "direct_absorption_at_589_nm_per_μm": 0, "efficiency_of_an_ideal_solar_cell_0.5_μm_thick_by_direct_absorption_percent": 0.0}, "measured": ["Measured on MgSiO3 (Pbca): electronic permittivity 2.76 (along a, 60 K, polarised infrared reflectance).", "Measured: refractive index 1.722 (orthorhombic perovskite, single crystal, at 589 nm, least principal value).", "Measured: refractive index 1.738 (orthorhombic perovskite, single crystal, at 589 nm, greatest principal value).", "Measured on MgSiO3 (enstatite, Pbca): size of the birefringence 0.009 (single crystal, at 589 nm, natural mineral, gamma minus alpha).", "Measured on Mg2Si2O6 (enstatite (orthorhombic), Pbca): size of the birefringence 0.009."], "structure": {"cell": {"a": 4.933, "b": 6.899, "c": 4.774}, "sites": [["Mg", "4c", 0.0576, 0.25, 0.4849], ["Si", "4a", 0, 0, 0], ["O", "4c", 0.466, 0.25, 0.6034], ["O", "8d", 0.2015, 0.5534, 0.6965]], "relaxed_in": "r²SCAN", "starting_structure": "a measured one from the Crystallography Open Database"}, "ground_state": {"method": "r²SCAN", "program": "dft", "energy_above_hull_meV_per_atom": 201, "magnetic_order": "none"}, "notes_on_the_results": {"notes": ["Every transition is moved up by 1.06 eV, which makes the least direct gap 8.04 eV, as in HSE06. The band gap in HSE06 is 7.95 eV, and without phonons nothing is absorbed between the two.", "The transition across r²SCAN's least direct gap, at Γ, is forbidden or nearly so: its Kane energy 2|p|²/m is under 0.01 eV. The first transition at that point whose mean Kane energy is 1 eV or more lies 0.05 eV higher.", "Some polarisation reaches 1 per μm at 8.08 eV, and at 8.31 eV all of them do, a spread of 0.24 eV. By axis, it is first reached at 8.22 eV along a, 8.08 eV along b and 8.31 eV along c.", "The remaining notes are on the crystal's structure and ground state.", "The crystal lies 201 meV per atom above another structure of this formula, a measured one (COD 1548551) in space group P2_1/c."]}, "run_times": {"this_property": ["HSE06 single point with band energies (20 atoms, 32 k-points, bands at 1 k-point): 11 s on 16 vCPUs (AMD EPYC).", "r²SCAN single point with independent-particle optics, 2 runs (20 atoms, 96 k-points): 13 s (1 k-point for the optics, 35 empty bands) and 2.1 min (49 empty bands) on 4 vCPUs (AMD EPYC).", "Together these used 12 vCPU-minutes."]}}